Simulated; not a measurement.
{"series": "Core levels after a step on hydroxylated α-Al₂O₃(0001), with 15.3 bridging OH per nm²: MMe₃ binds at O–H and loses Me as CH₄", "what_changes": "the central atom M", "about": "These values are gathered from the members' own records, and the series may have further members that aren't given here. A pair of members is compared in the methods that have both. The methods disagree on it if two put it in opposite orders, each by more than any stated margin, and it's otherwise too close to tell if one is within that margin. Signs are counted likewise. A percentage is null where the mean size is within the margin. Agreement between methods doesn't show that they're right.", "quantities": [{"quantity": "C 1s binding energy from the clean face's vacuum level, in eV", "methods_and_checks": ["Plane-wave PAW DFT in VASP 6.6.1, as the difference of total energies with and without a core hole, corrected on a surface for the hole's periodic images. Each functional takes the same structure, which r²SCAN+rVV10 in our DFT code relaxed, mostly from a learned potential's proposal. Each element's binding energies are tied to one measured line, so the functionals' agreement on their size shows little, and it's their changes between members that test them. The runs have a frozen core, and on our test molecules r²SCAN's 2p shifts of Al, Si, P and S were on average 6 to 7% larger than all-electron PySCF's, by up to 0.6 eV, and some metals' were off by as large a share or more. A small shift whose initial- and final-state parts nearly cancel can be off by a larger one. A member with unlike atoms of an element gives the sort that its note names. Unless the quantity names an element, that atom can be of another element from one member to the next, as the one that binds comes first. Outside metals each face has its own zero, its vacuum level, so a change of binding energy between faces includes that of their potentials, and spectra wouldn't show it as it stands. Members can differ in their site and coverage, and their own records have the known errors."], "members": [{"member": "Al (monomer)", "note": "1s of C in C2H6Al, bonded to 3 H and Al; its sort is unchecked against measurements", "r²SCAN": 287.47, "HSE06": 287.49, "PBEsol": 287.57}, {"member": "Ga", "note": "1s of C in C2H6Ga, bonded to 3 H and Ga; its sort is unchecked against measurements", "r²SCAN": 287.59, "HSE06": 287.6, "PBEsol": 287.67}, {"member": "In", "note": "1s of C in C2H6In, bonded to 3 H and In; its sort is unchecked against measurements", "r²SCAN": 288.18, "HSE06": 288.22, "PBEsol": 288.28}], "agreement": {"margin": 0.1, "all methods": {"on_each_member's_sign": {"agree": 3, "disagree": 0}, "on_each_pair's_order": {"agree": 2, "disagree": 0, "too_close_to_tell": 1}}, "HSE06 against r²SCAN": {"on_each_member's_sign": {"agree": 3, "disagree": 0}, "on_each_pair's_order": {"agree": 3, "disagree": 0}, "mean_difference": 0.0233, "mean_absolute_difference_as_percent_of_the_mean_size": 0.0, "mean_absolute_difference_in_changes_between_members_as_percent_of_their_mean_size": 4.2}, "PBEsol against r²SCAN": {"on_each_member's_sign": {"agree": 3, "disagree": 0}, "on_each_pair's_order": {"agree": 2, "disagree": 0, "too_close_to_tell": 1}, "mean_difference": 0.0933, "mean_absolute_difference_as_percent_of_the_mean_size": 0.0, "mean_absolute_difference_in_changes_between_members_as_percent_of_their_mean_size": 2.8}}}, {"quantity": "shift from the substrate's own line, of a surface atom that the species has changed, in eV", "methods_and_checks": ["Plane-wave PAW DFT in VASP 6.6.1, as the difference of total energies with and without a core hole, corrected on a surface for the hole's periodic images. Each functional takes the same structure, which r²SCAN+rVV10 in our DFT code relaxed, mostly from a learned potential's proposal. Each element's binding energies are tied to one measured line, so the functionals' agreement on their size shows little, and it's their changes between members that test them. The runs have a frozen core, and on our test molecules r²SCAN's 2p shifts of Al, Si, P and S were on average 6 to 7% larger than all-electron PySCF's, by up to 0.6 eV, and some metals' were off by as large a share or more. A small shift whose initial- and final-state parts nearly cancel can be off by a larger one. A member with unlike atoms of an element gives the sort that its note names. Unless the quantity names an element, that atom can be of another element from one member to the next, as the one that binds comes first. Outside metals each face has its own zero, its vacuum level, so a change of binding energy between faces includes that of their potentials, and spectra wouldn't show it as it stands. Members can differ in their site and coverage, and their own records have the known errors."], "members": [{"member": "Al (monomer)", "note": "1s of surface O bonded to 2 Al, and to Al of the species; its sort is unchecked against measurements", "r²SCAN": -0.11, "HSE06": -0.11, "PBEsol": -0.11}, {"member": "Ga", "note": "1s of surface O bonded to 2 Al, and to Ga of the species; its sort is unchecked against measurements", "r²SCAN": -0.47, "HSE06": -0.45, "PBEsol": -0.42}, {"member": "In", "note": "1s of surface O bonded to 2 Al, and to In of the species; its sort is unchecked against measurements", "r²SCAN": -0.64, "HSE06": -0.62, "PBEsol": -0.58}], "agreement": {"margin": 0.1, "all methods": {"on_each_member's_sign": {"agree": 3, "disagree": 0}, "on_each_pair's_order": {"agree": 3, "disagree": 0}}, "HSE06 against r²SCAN": {"on_each_member's_sign": {"agree": 3, "disagree": 0}, "on_each_pair's_order": {"agree": 3, "disagree": 0}, "mean_difference": 0.0133, "mean_absolute_difference_as_percent_of_the_mean_size": 3.3, "mean_absolute_difference_in_changes_between_members_as_percent_of_their_mean_size": 3.8}, "PBEsol against r²SCAN": {"on_each_member's_sign": {"agree": 3, "disagree": 0}, "on_each_pair's_order": {"agree": 3, "disagree": 0}, "mean_difference": 0.0367, "mean_absolute_difference_as_percent_of_the_mean_size": 9.0, "mean_absolute_difference_in_changes_between_members_as_percent_of_their_mean_size": 11.3}}}]}